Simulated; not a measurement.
{"defect": "one of the stack's own Si–Si bonds", "passivant": "O", "place": "0.1 Å into the amorphous Si₄O₅N₂ from interface 2, Si(001) under Si₄O₅N₂", "stack": "Si₄O₅N₂ on Si(001)", "series": ["the passivants of one bond (at Si6–Si156, one of the stack's own Si–Si bonds) in a stack of Si₄O₅N₂ on Si(001), by the passivant"], "model": "The clean cell has 236 atoms and is 11.5 × 11.5 Å in the plane. It repeats 18 Å of Si and 11 Å of amorphous Si₄O₅N₂, with no vacuum. In the plane the Si has r²SCAN's lattice constant (a = 5.444 Å). The film is one small, fully bonded network of about 2.4 g/cm³, which stands in for the glass. The channel's atoms with one, two and three bonds to O or N number 4, 4 and 1 at interface 1, and 4, 5 and 3 at interface 2. The cell is one of 48 networks that were annealed by switching bonds under a model of springs, with six H atoms on chosen sorts of site. The learned potential PET-MAD relaxed the lowest, and r²SCAN chose among eight for a low energy, a clean gap, a small field in the channel and a usual density. The cell was aged until 47 anneals and pushes with PET-MAD proposed nothing that r²SCAN put 0.01 eV lower. r²SCAN then relaxed its atoms and its period. A real interface has many local structures, and this is only one.", "method": "Plane-wave PAW DFT in our DFT code, with waves that fade out about a cutoff of 510 eV and end at 561, the one k-point (¼, ¼, ¼) and 0.01 eV of Gaussian smearing. The meta-GGA r²SCAN and the screened hybrid HSE06 each relaxed all the atoms, at a fixed lattice. The learned potential PET-MAD, which knows no charge, relaxed 44 starts of the bare defect and 44 with the passivant, and proposed their forms. Rough neutral single points, and then the relaxed states' orbitals, suggested which charges could be stable with the Fermi level between about -1.6 and 2.7 eV on HSE06's scale below. No charge past ±4 was tried, nor past ±2 in a cell that differs from the clean one only by an O atom or an added H. r²SCAN relaxed the likeliest forms, and any that were built by rule, with the charge +2, +1, 0, −1 or −2 when bare and +2, +1, 0, −1 or −2 with the passivant. In each charge that the bare defect or the passivated one held, it also relaxed any new form among the lowest two that another learned potential found from those forms and 32 or more distortions. For the bare and the passivated defect that search had two rounds, whose starts and forms are counted together, repeats included. The second had more and other distortions, and handed up to twice as many forms to r²SCAN. HSE06 relaxed the lowest of them, and further starts. Each charge's lowest state was then solved again with a free spin and a search for lower electronic states. A charge counts only if it stays at the defect, and its periodic images are removed by this study's own solution of Komsa and Pasquarello's model for layered dielectrics. The single points are only of the charges that HSE06 holds. So small a cell can't show a shallow level. A layer's band edges are calculated apart, in the same functional on a k-mesh, and lined up by the potential at its inner atoms. They are the bulk material's, and lack a thin layer's confinement, though a monolayer's are those of the lone sheet. A crystal's have r²SCAN's shift from spin–orbit coupling, which nothing else has, and a glass's lie in the tails of its bands. No energy has vibrations or temperature.", "known_errors": "Against 10 measured activation energies of H₂'s reaction with dangling bonds and of the H's loss, with zero-point terms, HSE06 was 0.35 eV off on average (16% of their size). That missed our marks, but beat predicting no change between like cases. The others' mean misses were: HISS 0.36 eV (17%), r²SCAN 0.39 eV (18%). At the Si and Ge of a channel, its barriers counted from H₂ in the gas were on average 0.33 eV too low (21%), and its energies to free an H atom 0.48 eV too high (18%). Some of the measured barriers count from H₂ dissolved in the oxide, which could move that first error by 0.1 eV (6%) either way. Those are all in Si, SiGe, SiC or SiO₂, and no other material's, passivant's or step's energy was checked. r²SCAN's anharmonic X–H stretches were on average 2.6% from 12 measured ones, some of them on free surfaces. That failed our check, as it did no better between like cases than predicting no change. Against 10 measured levels of dangling bonds at Si and SiC under SiO₂, HSE06 was 0.58 eV off on average (28% of the gap). That failed our check, as it did no better between like cases than predicting no change. On Si its +1/0 levels were on average 0.31 eV too low (28%), and its 0/−1 levels 0.13 eV too high (12%). On SiC those of a C adatom over a second-layer C, which may not be the measured centre, were 2.01 eV too high (62%). Against 46 measured levels of main-group defects in bulk crystals, placed in the middle of such stacks' channels, HSE06 gave a value for 43, and was 0.13 eV off on average (7% of the gap). That missed our marks, but beat predicting no change between like cases. Against 24 measured levels of transition metals placed likewise, HSE06 was 0.18 eV off on average (13% of the gap). That passed our check. Against 9 measured levels in insulators, which are less surely assigned, HSE06 gave a value for 7, and was 0.54 eV off on average (8% of the insulator's calculated gap), mostly too low. That missed our marks, but beat predicting no change between like cases. Against 36 measured valence offsets at insulators, HSE06 was 0.73 eV off on average (36% of their size), mostly too low. That missed our marks, but beat predicting no change between like cases. HSE06's isotropic hyperfine couplings were a median of 22% from 9 measured ones. That missed our marks, but beat predicting no change between like cases. A 4×4 k-mesh moved r²SCAN's formation energies of seven defects by up to 0.03 eV (about 1%) in a stack on Si that is 12 Å wide, and a Si vacancy's by 0.18 eV (about 5%) in one of 11 Å. The search for forms had one round unless the method says two, and it can miss a lower one, above all in a glass. After one round, a harder search put some charge over 0.1 eV lower in r²SCAN in 18 of 70 random defects, by 0.55 eV on average (19% of those formation energies) and up to 1.3. After two, a third round did so in 8 of 50 others, by 0.47 eV on average (23% of those formation energies) and up to 1.0. A state with fewer than two unpaired electrons had our DFT code's light search for lower electronic states, and its standard one lowered none of 180 such states. In 139 defects, VASP's r²SCAN levels on the same structures differed by 0.02 eV on average (0.8% of the first layer's HSE06 gap). In 73 cases drawn at random, a wider search from another seed found a passivated form over 0.1 eV lower in r²SCAN for 21, by up to 3.44 eV (74% of its binding energy). In 69 cases, VASP's r²SCAN binding energy on the same structures differed by 0.03 eV on average (0.5%).", "notes": ["In HSE06's charge 0 the named bond is still whole, and another has broken.", "Bare: In r²SCAN charge 0 lies 0.10 eV lower, by its relaxation alone, once the clean stack itself has rebonded, which isn't counted here.", "Bare: None of the other charges that were tried gave HSE06 a deep level in that range. This cell can't show a shallow level.", "Bare: The defect may have further levels in its own layer's wider gap, since a charge whose orbital lies in the bands of Si can't be kept on it here.", "With the passivant: At a level outside the gap of Si, one of the two charges would in time give its carrier to those bands. It stays at the defect here, since this thin cell's gap is wider or its own atoms hold it."], "conventions": "Edges, levels and orbitals count from each functional's own valence edge of Si, where that layer comes nearest to the bare defect. A built-in field makes that edge vary with depth, which moves any energy that changes the charge. A binding energy is what it takes to remove the passivant, and a reaction energy is negative where passivation gives energy off. An energy at an edge or at mid-gap has the Fermi level there in Si, and each defect in its lowest held charge. Atoms keep their numbers in the clean stack, added ones follow those, and z runs across the layers. Each near atom is at its periodic image nearest the defect, so a bond may cross the cell's edge. An IAO charge is an atom's charge in our DFT code's intrinsic atomic orbitals.", "band_edges_eV": {"HSE06": {"Si": {"valence": 0.0, "conduction": 1.13}, "amorphous Si₄O₅N₂": {"valence": -2.21, "conduction": 3.79}}, "HISS": {"Si": {"valence": 0.0, "conduction": 1.41}, "amorphous Si₄O₅N₂": {"valence": -2.55, "conduction": 4.31}}, "TASK": {"Si": {"valence": 0.0, "conduction": 1.0}, "amorphous Si₄O₅N₂": {"valence": -2.14, "conduction": 4.48}}, "r²SCAN": {"Si": {"valence": 0.0, "conduction": 0.76}, "amorphous Si₄O₅N₂": {"valence": -1.81, "conduction": 3.23}}, "G₀W₀ from HSE06, in the bulk crystal, on HSE06's scale, with no like correction to the defect's levels": {"known_error": "G₀W₀'s edges aren't shown to be better than the hybrids'. It has no vertex terms or vibrations, its gap of Si is 1.41 eV, or 26% over the 1.12 measured at room temperature, and a start from r²SCAN made seven crystals' gaps 6 to 15% narrower.", "Si": {"valence": -0.55, "conduction": 0.86}}}, "binding_energy_eV": {"against a free O atom": {"with both in charge 0": {"HSE06": 6.08, "HISS": 6.16, "r²SCAN": 6.33}, "at the valence edge": {"HSE06": 6.08, "HISS": 6.16, "r²SCAN": 6.33}, "at mid-gap": {"HSE06": 6.08, "HISS": 6.16, "r²SCAN": 6.33}, "at the conduction edge": {"HSE06": 6.08, "HISS": 6.16, "r²SCAN": 6.33}}}, "reaction_energy_at_mid-gap_eV": {"exchanging atoms with O₂ molecules": {"HSE06": -3.36, "HISS": -3.63, "r²SCAN": -3.5}, "from H₂O, giving off H₂": {"HSE06": -0.74, "HISS": -0.87, "r²SCAN": -1.02}}, "effect on the gap of Si": {"bare, it is neutral across the gap; with the passivant, it is neutral across the gap": ["HSE06", "HISS", "TASK", "r²SCAN"]}, "lowest_held_charges_as_the_Fermi_level_rises_through_that_gap": {"bare": {"HSE06": ["0"], "HISS": ["0"], "TASK": ["0"], "r²SCAN": ["0"]}, "passivated": {"HSE06": ["0"], "HISS": ["0"], "TASK": ["0"], "r²SCAN": ["0"]}}, "charge_transition_levels_eV": {"bare": "No deep level was found.", "passivated": {"+2/+1, which are never the lowest together in HSE06": {"HSE06": 0.09, "HISS": 0.2, "TASK": -0.14}, "+2/0": {"HSE06": -0.45, "HISS": -0.35, "TASK": -0.74, "r²SCAN": -0.64}, "+1/0, which are never the lowest together in HSE06": {"HSE06": -1.0, "HISS": -0.89, "TASK": -1.34, "r²SCAN": -1.18}}}, "agreement_of_the_functionals": {"spread_of_the_binding_energy_at_mid-gap": "0.25 eV, or 4% of HSE06's binding energy", "all_give_the_reaction_with_the_elements_one_sign": true}, "bare_at_mid-gap_in_HSE06": [{"charge": "0", "net_spin_moment_mu_B": 0, "atoms": [{"atom": "Si6", "bonds_angstrom": {"N142": 1.762, "Si156": 2.267, "Si15": 2.268, "Si14": 2.316}, "bond_angles_degrees": [95.4, 106.4, 109.7, 111.0, 111.0, 122.0], "iao_charge": 0.31, "iao_charge_in_the_clean_stack": 0.31}, {"atom": "Si156", "bonds_angstrom": {"O193": 1.614, "O220": 1.633, "N130": 1.757, "Si6": 2.267}, "bond_angles_degrees": [98.6, 104.7, 107.6, 110.8, 117.3, 118.1], "iao_charge": 1.38, "iao_charge_in_the_clean_stack": 1.38}], "distances_across_the_defect_angstrom": {"Si6–Si156": 2.27}, "largest_move_of_a_host_atom_angstrom": {"within 5 Å": 0.01, "beyond": 0.01}, "included_correction_for_periodic_images_eV": 0.0}], "passivated_in_HSE06": [{"charge": "+2", "net_spin_moment_mu_B": 0, "atoms": [{"atom": "O237", "bonds_angstrom": {"Si156": 1.743, "Si6": 1.743, "Si15": 1.852}, "bond_angles_degrees": [110.3, 114.4, 134.8], "iao_charge": -0.82}, {"atom": "Si6", "bonds_angstrom": {"O121": 1.617, "N142": 1.697, "O237": 1.743, "Si14": 2.296}, "bond_angles_degrees": [87.7, 96.1, 104.7, 107.7, 122.3, 141.9], "iao_charge": 1.29, "iao_charge_in_the_clean_stack": 0.31}, {"atom": "Si156", "bonds_angstrom": {"O193": 1.586, "O220": 1.588, "N130": 1.723, "O237": 1.743}, "bond_angles_degrees": [96.4, 105.2, 107.3, 112.3, 116.0, 116.8], "iao_charge": 1.73, "iao_charge_in_the_clean_stack": 1.38}, {"atom": "Si15", "bonds_angstrom": {"O237": 1.852, "Si27": 2.414, "Si5": 2.43, "Si25": 2.436}, "bond_angles_degrees": [100.8, 104.4, 104.4, 107.2, 114.9, 125.5], "iao_charge": 0.34, "iao_charge_in_the_clean_stack": -0.15}, {"atom": "Si14", "bonds_angstrom": {"Si23": 2.21, "Si6": 2.296, "Si26": 2.372}, "bond_angles_degrees": [102.8, 120.4, 130.1], "iao_charge": 0.12, "iao_charge_in_the_clean_stack": 0.51}, {"atom": "O121", "bonds_angstrom": {"Si6": 1.617, "Si3": 1.643}, "bond_angles_degrees": [138.7], "iao_charge": -0.88, "iao_charge_in_the_clean_stack": -0.89}], "distances_across_the_defect_angstrom": {"Si6–Si156": 2.86}, "new_bonds_angstrom": {"Si6–O121": 1.62, "Si6–O237": 1.74, "Si15–O237": 1.85, "Si156–O237": 1.74}, "broken_bonds_angstrom": {"Si6–Si15": 3.02, "Si6–Si156": 2.86, "Si14–O121": 2.76}, "largest_move_of_a_host_atom_angstrom": {"within 5 Å": 1.12, "beyond": 0.24}, "localised_orbitals": [{"eV": 0.27, "spin": "both", "filling": 0.0, "share_on_the_near_atoms": 0.4, "largest_shares": {"Si14": 0.23, "Si23": 0.09, "Si37": 0.09, "Si33": 0.08}}], "included_correction_for_periodic_images_eV": 0.21}, {"charge": "+1", "net_spin_moment_mu_B": 1, "atoms": [{"atom": "O237", "bonds_angstrom": {"Si156": 1.715, "Si6": 1.785, "Si15": 1.851}, "bond_angles_degrees": [108.8, 113.4, 137.8], "iao_charge": -0.83}, {"atom": "Si6", "bonds_angstrom": {"O121": 1.616, "N142": 1.709, "O237": 1.785, "Si14": 2.276}, "bond_angles_degrees": [92.6, 97.3, 98.4, 104.8, 127.0, 141.9], "iao_charge": 1.27, "iao_charge_in_the_clean_stack": 0.31}, {"atom": "Si156", "bonds_angstrom": {"O193": 1.589, "O220": 1.59, "O237": 1.715, "N130": 1.73}, "bond_angles_degrees": [97.2, 104.6, 108.7, 112.5, 115.5, 116.0], "iao_charge": 1.73, "iao_charge_in_the_clean_stack": 1.38}, {"atom": "Si14", "bonds_angstrom": {"Si23": 2.27, "Si6": 2.276, "Si26": 2.331}, "bond_angles_degrees": [99.0, 122.5, 124.4], "iao_charge": -0.07, "iao_charge_in_the_clean_stack": 0.51}, {"atom": "Si15", "bonds_angstrom": {"O237": 1.851, "Si27": 2.411, "Si5": 2.439, "Si25": 2.445}, "bond_angles_degrees": [101.5, 101.5, 104.4, 108.4, 117.9, 124.0], "iao_charge": 0.34, "iao_charge_in_the_clean_stack": -0.15}, {"atom": "O121", "bonds_angstrom": {"Si6": 1.616, "Si3": 1.63}, "bond_angles_degrees": [138.1], "iao_charge": -0.88, "iao_charge_in_the_clean_stack": -0.89}], "distances_across_the_defect_angstrom": {"Si6–Si156": 2.85}, "new_bonds_angstrom": {"Si6–O121": 1.62, "Si6–O237": 1.78, "Si15–O237": 1.85, "Si156–O237": 1.72}, "broken_bonds_angstrom": {"Si6–Si15": 3.04, "Si6–Si156": 2.85, "Si14–O121": 2.95}, "largest_move_of_a_host_atom_angstrom": {"within 5 Å": 1.18, "beyond": 0.23}, "hirshfeld_spins": {"Si14": 0.37, "Si33": 0.06}, "hyperfine_couplings_MHz": [{"atom": "Si14", "isotope": "Si-29", "isotropic": -315.5, "principal_values": [-421.0, -265.5, -260.2]}, {"atom": "Si37", "isotope": "Si-29", "isotropic": -66.0, "principal_values": [-81.9, -58.4, -57.7]}, {"atom": "Si33", "isotope": "Si-29", "isotropic": -64.6, "principal_values": [-67.3, -65.6, -60.8]}, {"atom": "Si26", "isotope": "Si-29", "isotropic": -51.6, "principal_values": [-58.7, -48.5, -47.4]}], "localised_orbitals": [{"eV": -0.31, "spin": "up", "filling": 1.0, "share_on_the_near_atoms": 0.45, "largest_shares": {"Si14": 0.28, "Si33": 0.06, "Si37": 0.06, "Si26": 0.05}}, {"eV": 0.76, "spin": "down", "filling": 0.0, "share_on_the_near_atoms": 0.47, "largest_shares": {"Si14": 0.27, "Si33": 0.05, "Si37": 0.05, "Si26": 0.04}}], "included_correction_for_periodic_images_eV": 0.09}, {"charge": "0", "net_spin_moment_mu_B": 0, "atoms": [{"atom": "O237", "bonds_angstrom": {"Si14": 1.623, "Si6": 1.639}, "bond_angles_degrees": [132.9], "iao_charge": -0.93}, {"atom": "Si6", "bonds_angstrom": {"O237": 1.639, "N142": 1.737, "Si156": 2.255, "Si15": 2.277}, "bond_angles_degrees": [85.4, 97.9, 110.1, 117.0, 117.0, 129.4], "iao_charge": 0.81, "iao_charge_in_the_clean_stack": 0.31}, {"atom": "Si156", "bonds_angstrom": {"O193": 1.619, "O220": 1.63, "N130": 1.756, "Si6": 2.255}, "bond_angles_degrees": [99.4, 103.3, 108.8, 112.8, 115.3, 116.9], "iao_charge": 1.33, "iao_charge_in_the_clean_stack": 1.38}, {"atom": "Si14", "bonds_angstrom": {"O237": 1.623, "O121": 1.67, "Si23": 2.336, "Si26": 2.351}, "bond_angles_degrees": [96.0, 96.8, 102.2, 110.3, 111.1, 132.7], "iao_charge": 1.03, "iao_charge_in_the_clean_stack": 0.51}], "distances_across_the_defect_angstrom": {"Si6–Si156": 2.25}, "new_bonds_angstrom": {"Si6–O237": 1.64, "Si14–O237": 1.62}, "broken_bonds_angstrom": {"Si6–Si14": 2.99}, "largest_move_of_a_host_atom_angstrom": {"within 5 Å": 0.36, "beyond": 0.12}, "included_correction_for_periodic_images_eV": 0.0, "near_atoms_angstrom": {"Si6": [-0.64, -0.38, 0.16], "O237": [-0.17, 0.57, 1.4], "Si156": [0.81, -0.19, -1.56], "N142": [-2.08, 0.09, -0.7], "O193": [2.1, 0.52, -0.88], "Si15": [-0.32, -2.11, 1.6], "O121": [-0.66, 2.61], "Si14": [-0.28, 2.17, 1.68], "N130": [-0.16, 0.78, -2.65], "O220": [1.28, -1.6, -2.23], "Si181": [-1.85, 0.4, -2.42], "Si7": [3.46, 0.43, 0.02], "Si1": [-3.6, 0.19, 0.13], "Si27": [1.77, -1.66, 2.7], "O221": [1.05, 3.13, -2.0], "Si153": [0.49, 2.25, -3.26], "Si25": [-2.09, -1.63, 3.07], "Si26": [1.68, 2.34, 2.96], "Si177": [0.68, -2.99, -2.8], "Si23": [-2.18, 2.3, 3.03], "Si34": [1.7, 0.3, 4.17]}}], "higher_forms_with_the_passivant": {"charge +2": {"r²SCAN": [{"eV_higher": 0.25, "net_spin_moment_mu_B": 0, "new_bonds_angstrom": {"Si6–O121": 1.71, "Si6–O237": 1.71, "Si15–O237": 1.87, "Si156–O237": 1.73}, "broken_bonds_angstrom": {"Si6–Si15": 2.94, "Si6–Si156": 2.84}}]}, "charge +1": {"r²SCAN": [{"eV_higher": 0.51, "net_spin_moment_mu_B": 1, "new_bonds_angstrom": {"Si6–O121": 1.82, "Si6–O237": 1.77, "Si15–O237": 1.83, "Si156–O237": 1.72}, "broken_bonds_angstrom": {"Si6–Si15": 2.9, "Si6–Si156": 2.96}}]}, "charge 0": {"r²SCAN": [{"eV_higher": 0.1, "net_spin_moment_mu_B": 0, "new_bonds_angstrom": {"Si6–O237": 1.62, "Si156–O237": 1.6}, "broken_bonds_angstrom": {"Si6–Si156": 2.96}}, {"eV_higher": 0.88, "net_spin_moment_mu_B": 0, "new_bonds_angstrom": {"Si6–O121": 1.62, "Si6–O237": 1.64, "Si14–Si15": 2.59, "Si156–O237": 1.61}, "broken_bonds_angstrom": {"Si6–Si15": 3.22, "Si6–Si156": 2.86, "Si14–O121": 3.22}}, {"eV_higher": 1.92, "net_spin_moment_mu_B": 0, "new_bonds_angstrom": {"Si6–Si25": 2.56, "Si6–O237": 1.77, "Si15–O237": 1.82, "Si156–O237": 1.71}, "broken_bonds_angstrom": {"Si6–Si156": 3.05}}]}}, "charges_tried_and_not_held_with_the_passivant": {"r²SCAN": {"−1": "an electron lay in the stack's own empty states, wholly or in part", "−2": "an electron lay in the stack's own empty states, wholly or in part"}}, "run_times": ["r²SCAN relaxation in our DFT code, 18 runs (236 atoms): 56 to 497 s each on 16 vCPUs (AMD EPYC, Intel Xeon).", "search of the defect's forms with the learned potential PET-MAD, 4 runs (236 to 237 atoms): 310 to 404 s each on 16 vCPUs (AMD EPYC, Intel Xeon).", "r²SCAN single point with a search for lower states in our DFT code, 4 runs (236 atoms): 93 to 449 s each on 16 vCPUs (AMD EPYC, Intel Xeon).", "r²SCAN rough single points on the proposed forms in our DFT code, 7 runs (236 to 237 atoms): 66 to 164 s each on 16 vCPUs (AMD EPYC, AMD EPYC 9755, Intel Xeon).", "relaxations with a learned potential, and not DFT, 10 runs (236 to 237 atoms): 7 to 21 s each on one shared H100.", "HSE06 relaxation in our DFT code, 4 runs (236 atoms): 245 to 776 s each on 16 vCPUs (AMD EPYC, Intel Xeon).", "HSE06 single point with a search for lower states in our DFT code (236 atoms): 29 s on one H200.", "HSE06 single point with a search for lower states in our DFT code (236 atoms): 874 s on 32 vCPUs (Intel Xeon).", "HISS single point with a search for lower states in our DFT code, 2 runs (236 atoms): 44 to 48 s each on one H200.", "TASK single point with a search for lower states in our DFT code, 2 runs (236 atoms): 90 s each on 16 vCPUs (AMD EPYC).", "r²SCAN relaxation in our DFT code, 18 runs (236 to 237 atoms): 10 to 22 s each on one H100.", "r²SCAN single point with a search for lower states in our DFT code, 4 runs (237 atoms): 10 to 18 s each on one H100.", "HSE06 relaxation in our DFT code, 3 runs (237 atoms): 17 to 24 s each on one H100.", "HSE06 single point with a search for lower states in our DFT code, 3 runs (237 atoms): 29 to 39 s each on one H100.", "HISS single point with a search for lower states in our DFT code, 3 runs (237 atoms): 47 to 57 s each on one H100.", "TASK single point with a search for lower states in our DFT code, 3 runs (237 atoms): 11 to 17 s each on one H100."]}